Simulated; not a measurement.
{"formula": "SrCaAl2", "space_group": "Amm2", "property": "relaxed structure and formation energy", "method": {"name": "r²SCAN", "program": "dft", "known_error": "On alloys and other crystals with few anions or none in our tests, it missed measured formation enthalpies by 0.05 eV per atom and volumes by 1.5% on average. Its competing phases and elements may have used any of our builds. Put on one zero, their energies agreed within 0.13 meV per atom in nine of ten, but about one magnetic run in fifty ended in another state."}, "notes": ["A learned potential took the relaxation's first steps, and DFT finished it. No distortion of lower symmetry was looked for, except any that an order of spins or orbitals brings, so the crystal may be unstable against one.", "The hull is built from a list of measured and predicted phases of these elements, in the same method. Most of those were relaxed by a learned potential and then loosely by DFT, which in a few left the potential's cell as it was.", "The states at the Fermi level are averaged over about 0.1 eV.", "A label such as Al1 counts that element's sites, in the structure's order.", "The formation energy is relative to fcc Sr (ferromagnetic in r²SCAN, unlike the real metal; the moments lower that metal by about 8 meV per Sr atom), fcc Ca and fcc Al."], "structure": {"cell": {"a": 4.482, "b": 4.708, "c": 11.891}, "sites": [["Sr", "2a", 0, 0, 0], ["Ca", "2b", 0.5, 0, 0.284], ["Al", "2a", 0, 0, 0.7083], ["Al", "2b", 0.5, 0, 0.591]], "relaxed_in": "r²SCAN", "before_relaxation": {"source": "a calculated one from the Alexandria database", "space_group": "Amm2", "cell": {"a": 4.558, "b": 4.296, "c": 12.372}, "sites": [["Sr", "2a", 0, 0, 0], ["Ca", "2b", 0.5, 0, 0.2965], ["Al", "2a", 0, 0, 0.717], ["Al", "2b", 0.5, 0, 0.5967]]}}, "values": {"formation_energy_eV_per_atom": -0.222, "energy_above_hull_meV_per_atom": 54, "cohesive_energy_eV_per_atom": 2.99, "band_gap_eV": 0.0, "states_at_fermi_level_per_eV_per_atom": 0.64, "unenhanced_sommerfeld_coefficient_mJ_per_K2_per_mol_of_atoms": 1.51, "density_g_per_cm3": 2.4, "volume_Å3_per_atom": 31.36, "magnetic_order": "none", "dimensions_of_bonding": 3, "is_polar": true, "nearest_neighbours_Å": {"Al–Al": 2.64, "Ca–Al": 3.29, "Sr–Al": 3.42}, "neighbours": {"Sr": "7 Al (2 at 3.42, 4 at 3.43 and 1 at 3.47 Å) and 6 Ca (2 at 4.05 and 4 at 4.14 Å)", "Ca": "7 Al (2 at 3.29, 4 at 3.37 and 1 at 3.65 Å) and 6 Sr (2 at 4.05 and 4 at 4.14 Å)", "Al1": "2 Al at 2.64 Å (116° apart), 4 Ca at 3.37 Å and 3 Sr (2 at 3.42 and 1 at 3.47 Å)", "Al2": "2 Al at 2.64 Å (116° apart), 3 Ca (2 at 3.29 and 1 at 3.65 Å) and 4 Sr at 3.43 Å"}, "lowest_mixture_of_other_formulas": [{"formula": "Sr2Ca2Al5", "space_group": "P6_3/mmc", "share_of_atoms": 0.86, "formation_energy_eV_per_atom": -0.304, "structure_is_from": "our own calculations"}, {"formula": "Ca8Al3", "space_group": "P-1", "share_of_atoms": 0.081, "formation_energy_eV_per_atom": -0.185, "structure_is_from": "the Materials Project"}, {"formula": "Sr", "share_of_atoms": 0.059}], "energy_above_that_mixture_meV_per_atom": 54}, "notes_on_the_results": {"notes": ["Another structure of this formula, one built by analogy in space group Fm-3m, lies 81 meV per atom above the crystal.", "No lower state came from starting with parallel or opposed spins."]}, "run_times": {"relaxation_and_ground_state": ["The learned potential PET-MAD, first guess at the structure, which DFT may not use (4 atoms): 13 s on 4 vCPUs (AMD EPYC).", "r²SCAN single point, 9 runs: from 7 s (4 atoms, 256 k-points, light settings) to 57 s (8 atoms, 128 k-points, spin-polarised, light settings) on 4 vCPUs (AMD EPYC), summing to 2.9 min.", "r²SCAN relaxation (4 atoms, 288 k-points, 7 steps): 19 s on 4 vCPUs (AMD EPYC).", "r²SCAN relaxation (4 atoms, 1,760 k-points, 8 steps): 27 s on 16 vCPUs (AMD EPYC).", "r²SCAN single point with band energies (4 atoms, 420 k-points, bands at 268 k-points): 15 s on 4 vCPUs (AMD EPYC).", "Together these used 22 vCPU-minutes."]}}